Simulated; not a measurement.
{"formula": "Ca4MgS5", "space_group": "Immm", "property": "Seebeck coefficient against doping and temperature", "of": {"carriers": "electrons"}, "method": {"name": "Boltzmann equation at a constant relaxation time, on r²SCAN's bands with spin–orbit coupling", "program": "The DFT code and BoltzTraP2 26.3.1", "known_error": "In our only tests with gaps over 1 eV in r²SCAN, on three oxides and TiCoSb, whose gaps reach 2.2 eV, it fell short of all 14 measured coefficients, typically by a third. Our checks add no k-points between the lines that a note describes, so a value can occasionally be off by several times what they show, above all where many bands cross near an edge, as in a supercell."}, "notes": ["Each mass is that of one parabolic band with as many electrons and the same conductivity or Seebeck coefficient.", "The values without an axis are for grains of all orientations side by side.", "While one sign of carrier conducts, the coefficient depends on how the relaxation time changes with energy, and not on its length. The second set of values has scattering in proportion to the density of states, which in doped crystals missed measurements by more, nearly always falling short, and sometimes had the wrong sign.", "The highest power factor is sought among the dopings of 10¹⁷ to 10²¹ per cm³ that give the coefficient the carriers' own sign, and leave the Fermi level within 0.5 eV of the gap.", "Doping only moves the Fermi level in the static crystal's bands, which is crude at 10²¹ per cm³. Phonon drag and polarons are left out, and whether the crystal can be so doped or so heated isn't calculated.", "The remaining notes are on the crystal's structure and ground state.", "The gap in r²SCAN is typically 20 to 30% too narrow, by our tests."], "values": {"net_doping_per_cm3": [1e+18, 1e+19, 1e+20, 1e+21], "seebeck_coefficient_microvolt_per_K": {"300 K": [-508, -312, -133, -34], "600 K": [-598, -400, -210, -66], "900 K": [-650, -452, -258, -94]}, "seebeck_coefficient_with_scattering_by_density_of_states_microvolt_per_K": {"300 K": [-462, -267, -98, -17], "600 K": [-550, -353, -166, -35], "900 K": [-601, -403, -211, -56]}, "seebeck_coefficient_by_axis_microvolt_per_K": {"a": {"300 K": [-508, -312, -134, -34], "600 K": [-599, -401, -211, -67], "900 K": [-652, -454, -260, -96]}, "b": {"300 K": [-510, -314, -136, -35], "600 K": [-601, -403, -213, -69], "900 K": [-654, -456, -262, -100]}, "c": {"300 K": [-504, -308, -128, -32], "600 K": [-592, -395, -205, -60], "900 K": [-644, -446, -252, -83]}}, "conductivity_over_relaxation_time_1e18_per_ohm_m_s": {"300 K": [0.061, 0.61, 6.0, 52], "600 K": [0.058, 0.58, 5.7, 51], "900 K": [0.056, 0.56, 5.5, 49]}, "conductivity_over_relaxation_time_by_axis_1e18_per_ohm_m_s": {"a": {"300 K": [0.062, 0.62, 6.1, 54], "600 K": [0.06, 0.6, 5.9, 53], "900 K": [0.058, 0.58, 5.7, 52]}, "b": {"300 K": [0.062, 0.62, 6.2, 57], "600 K": [0.061, 0.61, 6.1, 56], "900 K": [0.059, 0.59, 5.9, 55]}, "c": {"300 K": [0.059, 0.58, 5.6, 46], "600 K": [0.054, 0.54, 5.2, 44], "900 K": [0.05, 0.5, 4.9, 42]}}, "fermi_level_above_the_conduction_band_bottom_eV": {"300 K": [-0.09, -0.02, 0.06, 0.3], "600 K": [-0.23, -0.11, 0.03, 0.29], "900 K": [-0.4, -0.21, -0.02, 0.28]}, "conductivity_mass_in_electron_masses": {"300 K": [0.46, 0.46, 0.47, 0.54], "600 K": [0.48, 0.48, 0.49, 0.55], "900 K": [0.51, 0.51, 0.51, 0.57]}, "seebeck_mass_in_electron_masses": {"300 K": [1.1, 1.1, 1.1, 1.1], "600 K": [1.1, 1.1, 1.1, 1.1], "900 K": [1.1, 1.1, 1.1, 1.1]}, "highest_power_factor_over_relaxation_time_1e10_W_per_m_K2_s": {"300 K": 11, "600 K": 29, "900 K": 49}, "doping_at_that_power_factor_per_cm3": {"300 K": 9e+19, "600 K": 3e+20, "900 K": 4e+20}, "seebeck_coefficient_at_that_power_factor_microvolt_per_K": {"300 K": -138, "600 K": -135, "900 K": -145}, "gap_of_these_bands_eV": 2.9}, "structure": {"cell": {"a": 3.95, "b": 5.636, "c": 19.79}, "sites": [["Ca", "4i", 0, 0, 0.1969], ["Ca", "4i", 0, 0, 0.4019], ["Mg", "2a", 0, 0, 0], ["S", "2d", 0.5, 0, 0.5], ["S", "4j", 0.5, 0, 0.0919], ["S", "4j", 0.5, 0, 0.2992]], "relaxed_in": "r²SCAN", "starting_structure": "a calculated one from the Alexandria database"}, "ground_state": {"method": "r²SCAN", "program": "dft", "energy_above_hull_meV_per_atom": 28, "magnetic_order": "none"}, "notes_on_the_results": {"notes": ["The bands have a gap of 2.90 eV, against a gap of 2.92 eV without spin–orbit coupling.", "Within 0.3 eV of their bottom, the conduction bands have minima at the zone-boundary point k = (0, 0, 1) (one valley) and at the zone-boundary point k = (0.5, 0, 0.5) (2 valleys). Here k is in the reciprocal axes of the conventional cell. Valleys with a barrier of under 15 meV between them count as one. Where two bands cross, the interpolation can make the crossing look like a valley.", "The sums count the calculated bands' states within 1.2 eV of the band edges, with BoltzTraP2's limit on the Fermi function's argument (fd._FD_XMAX) set to 60. For the second set, our script finds the mean squared velocity at each energy in bins of 0.005 meV, on up to eight randomly shifted k-meshes.", "BoltzTraP2 interpolated the bands from 500 k-points that symmetry leaves distinct, and misses further points near the edges by about 1 meV. The crystal's lattice planes lie up to 9.9 Å apart, so each k-point near a band edge was put on a line of 16 across the zone, at right angles to those planes. As a check, the sums were repeated with lines of half as many, and with a Fourier series that is smoother from one line to the next, each time with other random shifts. That changes the given tables of Seebeck coefficients and conductivities by 2% or less, with a coefficient's size taken as at least 86 μV/K and at most 500."]}, "run_times": {"this_property": ["r²SCAN+SOC single point with band energies, 3 runs (10 atoms, 40 k-points): from 11 s (bands at 72 k-points) to 16 s (bands at 110 k-points) on 16 vCPUs (AMD EPYC), summing to 41 s.", "r²SCAN+SOC single point with band energies, 2 runs (10 atoms, 40 k-points, bands at 158 k-points): 76 to 94 s each on 4 vCPUs (Intel Xeon).", "BoltzTraP2, band interpolation and Boltzmann transport, 3 runs (10 atoms, 11 bands): from 11 s to 15 s (both of those: 500 irreducible k-points) on 4 vCPUs (AMD EPYC), summing to 40 s.", "BoltzTraP2, band interpolation and search for valleys (10 atoms, 11 bands, 190 irreducible k-points): 3 s on 4 vCPUs (AMD EPYC).", "Together these used 25 vCPU-minutes."]}}